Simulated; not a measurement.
{"formula": "Cu2CdSnSe4", "space_group": "I-42m", "property": "point defect", "of": {"defect": "Se vacancy"}, "method": {"name": "HSE06 supercell at one k-point, with the atoms held where r²SCAN left them after a search in PBEsol, and corrected for its size", "program": "VASP 6.6.1, with our DFT code for the band gap and the permittivities, and pydefect 0.10.1 for the correction", "known_error": "Seven anion vacancies' levels were 0.5 eV from measured ones on average; those tests had no host whose gap r²SCAN closes."}, "notes": ["VASP then ran HSE06 on one of the defect's structures and on the perfect cell, with the atoms held. Those are the states that were stable in r²SCAN or might become so, and the hybrid hasn't tested any other charge. The valence-band top is the perfect cell's highest level, moved by r²SCAN's step from its k-point to the true top, and the gap of 0.6 eV is HSE06's by our DFT code.", "The values leave out spin–orbit coupling.", "The remaining notes are on the crystal's structure and ground state.", "r²SCAN puts Cu's and Ag's filled d levels too high, so such a compound's gap is typically 0.6 to 1.1 eV too narrow, and can close."], "caution": "Some of these results are doubtful; see the notes after them.", "structure": {"cell": {"a": 5.853, "c": 11.467}, "sites": [["Cu", "4d", 0, 0.5, 0.25], ["Cd", "2a", 0, 0, 0], ["Sn", "2b", 0, 0, 0.5], ["Se", "8i", 0.2441, 0.2441, 0.3595]], "relaxed_in": "r²SCAN", "starting_structure": "a measured one from the Crystallography Open Database"}, "values": {"host_band_gap_eV": 0.61, "stable_charges": [0], "further_charges_may_be_stable": true, "transition_levels": []}, "ground_state": {"method": "r²SCAN", "program": "our DFT code", "energy_above_hull_meV_per_atom": 7, "magnetic_order": "none"}, "notes_on_the_results": {"notes": ["Charges from +2 to 0 were calculated, in a supercell of 48 atoms whose images lie 10.9 Å apart. There, at one mean-value k-point, away from Γ, VASP relaxed six defect structures with PBEsol, and then, with r²SCAN, the best at each charge that the defect held. A relaxation stops, often at its first step in the second functional, once it is predicted to gain under 4 meV more in the first or 8 meV in the second, and that gain is counted. One that runs out of steps may have up to 50 meV left. The size correction (after Kumagai and Oba) uses a static permittivity of 17.0 to 19.5 by axis, from our DFT code's perturbation theory with r²SCAN. That functional gives this crystal next to no gap, so the permittivity is a rough one, from a coarse k-mesh that avoids the points of high symmetry.", "The defect is neutral at every Fermi level, with no level found in the gap. No positive state was found to be stable in the gap. No negative state was found to be stable in the gap.", "Counting from the valence-band top, the study from r²SCAN's energies, in the same gap, has no level in the gap.", "At a charge of 0, its 2 nearest Cu (at first 2.42 Å away) move about 0.6 Å outwards, its nearest Sn (at first 2.58 Å away) moves about 0.6 Å inwards, and its nearest Cd (at first 2.66 Å away) moves about 0.25 Å outwards.", "No run was made at a negative charge, since the search stops where PBEsol shows no level of the defect's own for more electrons, so such a state isn't ruled out.", "In r²SCAN the crystal's bands meet or nearly do, so its step to the valence-band top is rough."]}, "run_times": {"this_property": ["Our DFT code, r²SCAN single point (8 atoms, 75 k-points): 9 s on 4 vCPUs (AMD EPYC).", "Our DFT code, HSE06 single point with band energies, 2 runs (8 atoms, 75 k-points): 44 s (bands at 2 k-points) and 60 s (bands at 3 k-points) on 16 vCPUs (AMD EPYC).", "Our DFT code, HSE06 single point (8 atoms, 75 k-points): 31 s on 16 vCPUs (AMD EPYC).", "Our DFT code, r²SCAN single point with band energies (8 atoms, 5×5×5 k-mesh, bands at 4 k-points): 32 s on 4 vCPUs (Intel Xeon).", "Our DFT code, r²SCAN DFPT permittivity and Born charges with their ground state (8 atoms, 75 k-points): 49 min on 4 vCPUs (Intel Xeon).", "Our DFT code, r²SCAN DFPT Γ-point phonons with their ground state (8 atoms, 75 k-points): 12 min on 16 vCPUs (AMD EPYC).", "pydefect, finite-size charge corrections, 3 runs: 2 s each on 4 vCPUs (AMD EPYC), summing to 6 s.", "Its runs, timed or not, include those on the perfect crystal, and the semilocal search for the defect's structures."]}}